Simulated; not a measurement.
{"formula": "SrCuSn2", "space_group": "Cmcm", "property": "dilute substitutional solute", "of": {"solute": "Rh"}, "method": {"name": "r²SCAN supercell, relaxed in a fixed cell and corrected for its strain", "program": "dft", "known_error": "In pure non-magnetic metals, plain r²SCAN missed 22 measured heats of solution by 0.13 eV on average and up to 0.5, 32 changes of volume by 0.6 Å³ and up to 3.8, with transition metals' the worst, and 18 bindings with a vacancy by 0.07 eV and up to 0.2, and all three heats at saturation were 0.3 to 0.7 eV too high; no compound was checked."}, "notes": ["One atom of Rh took the place of one of Cu or Sn or Sr in a supercell of 48 atoms that repeats every 10.3 Å, and the atoms were relaxed in the fixed cell. Each of four unlike sites was calculated.", "An element's sites are numbered in the order in which the structure lists them.", "The values leave out spin–orbit coupling."], "values": {"replaces": "Cu", "heat_of_solution_from_its_element_eV": -0.9, "chemical_potential_of_the_replaced_atom_for_that_heat_from_its_element_eV": -0.06, "heat_of_solution_at_saturation_eV": 0.05, "change_of_volume_Å3_per_solute_atom": 0.4}, "structure": {"cell": {"a": 4.616, "b": 19.429, "c": 4.543}, "sites": [["Sr", "4c", 0, 0.1084, 0.25], ["Cu", "4c", 0, 0.3244, 0.25], ["Sn", "4c", 0, 0.4566, 0.25], ["Sn", "4c", 0, 0.7496, 0.25]], "relaxed_in": "r²SCAN", "starting_structure": "a measured one from the Crystallography Open Database"}, "ground_state": {"method": "r²SCAN", "program": "dft", "energy_above_hull_meV_per_atom": 0, "magnetic_order": "none"}, "notes_on_the_results": {"notes": ["Its heat of solution on Cu is −0.90 eV, counted from fcc Rh (space group Fm-3m), so dissolving it gives off heat. That is for the growth of the host that favours the solute most, with a chemical potential, counted from the element at 0 K, of −0.06 eV for Cu, in equilibrium with solid SrSn₂ (structure by analogy). The heat would be 0.36 eV on Sn2, 0.65 eV on Sr and 0.80 eV on Sn1, in the growth that favours each. So those differences needn't be site preferences. The Rh prefers the site of Cu to that of Sn2 by 1.53 eV where the host is grown poorest in Cu, the site of Cu to that of Sn2 by 1.20 eV where it is poorest in Sn, and the site of Cu to that of Sn2 by 1.50 eV where it is poorest in Sr. At saturation the heat on Cu is 0.05 eV, with chemical potentials, counted from the elements at 0 K, of −0.89 eV for Rh and 0.00 eV for Cu, in equilibrium with solid SrCu₂Sn₂ from the Materials Project, solid SrRh₄Sn₆ from OQMD and solid SrSn from the Materials Project. That heat depends on how stable solid SrRh₄Sn₆ really is, for which only a predicted structure was used. The higher the heat at saturation, the less dissolves.", "With the Rh on Cu, relaxing moves the nearest atoms: 5 Sn by under 0.01 Å on average. The Rh ends 0.10 Å off the site, and as nearest neighbours has 5 Sn at 2.61 to 2.68 Å. By the cell's stress and the host's bulk modulus, each atom of Rh would swell the crystal by 0.4 Å³, or 2% of a mean atom's volume. The Rh has next to no moment.", "On Sn2 the Rh would change the volume by −16.0 Å³, and has 4 Cu at 2.67 to 2.72 Å and 4 Sn at 2.99 to 3.04 Å. On Sr it would change the volume by −14.0 Å³, ends 1.85 Å off the site, and has 6 Sn at 2.75 to 2.81 Å and 1 Sr at 3.28 Å. On Sn1 it would change the volume by −11.6 Å³, and has 1 Cu at 2.57 Å and 2 Sn at 2.59 Å.", "No site between the atoms was calculated. Each cell was relaxed again after the Rh had been pushed 0.3 Å off its place, so that no symmetry could hold it. That gained no more than 0.02 eV. A lower form may still have been missed. Zero-point motion and the entropy of vibrations are left out."]}, "run_times": {"this_property": ["Choice of a supercell: 2 s on 16 vCPUs (Intel Xeon).", "r²SCAN single point, 11 runs: from 45 s (8 atoms, 864 k-points) to 4.9 min (48 atoms, 144 k-points) on 16 vCPUs, summing to 26 min.", "r²SCAN relaxation in a fixed cell, 12 runs (48 atoms, 12 k-points): from 42 s (4 steps) to 1.7 min (12 steps) on 16 vCPUs (AMD EPYC), summing to 12 min.", "Together these used 10 vCPU-hours.", "Its runs, timed or not, include those on the perfect crystal, but not any shared ones behind its elements' energies and its competing phases."]}}